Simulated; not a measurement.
{"material": "amorphous Mg₀.₅Si₀.₅O₀.₉₁N₀.₃₉ on 4H-SiC", "family": "amorphous insulators on GaN and silicon carbide", "design": {"channel": "4H-SiC", "host": "Si", "guest": "Mg", "share": 0.5, "nitrogen": 0.3}, "what": "one periodic stack of amorphous Mg₀.₅Si₀.₅O₀.₉₁N₀.₃₉ and 4H-SiC(0001), with two interfaces", "formula": "Mg26C120H24N24O54Si146", "method": "Quenched from the melt with the learned potential PET-MAD, and partly relaxed in r²SCAN with the channel's inner planes held. The barriers use this stack's line-up, HSE06 edges for the channel, and dielectric-dependent PBE0 edges for the vibrating glass. The channel is two mirrored halves, whose backs are capped with hydrogen and face each other across a gap.", "check_against_measurements": {"summary": "Barriers for holes were compared with 18 photoemission values from three groups, mostly of simple oxides on GaN. A change of insulator within one group's values was 0.63 eV off, against 1.03 eV for predicting no change, but among the metal oxides alone it was hardly better than predicting no change. Barriers for electrons failed the same check (1.6 eV off, no better than no change), and oxynitrides, the interface's own dipole and the other properties are unchecked.", "properties": {"barrier for holes": {"bar": "missed, with an error in a change of 0.63 eV, where 0.5 was allowed and predicting no change gives 1.03", "least_change_taken_as_resolved": "0.65 eV"}}, "failed": {"barrier for electrons": "an error in a change of 1.63 eV, against a bar of 0.50 and 1.60 for predicting no change"}}, "known_limit": "Against 12 measured cases on GaN and SiC, ten of this method's conduction edges were within about 0.8 eV, as often high as low. MgO's was about 3 eV too low, and that of an oxide of Al and Ti 1.5 eV too high. So a change in the barrier for electrons between insulators was no better than predicting none.", "caveats": ["By our own rule, a cell is partly crystallised if its cations' strongest Bragg peak is over half a perfect crystal's. Glassy ones have 0.15 to 0.4 of it, and some lie between.", "The hybrid's gaps of these glasses can miss those of real films by about 2 eV either way. Silica's is 9.9 eV against a measured 8.9 (Afanas'ev and Stesmans, 2000), and MgO's barriers on GaN are 2.3 eV for holes and 0.1 for electrons, against a measured 1.2 and 2.8 (Supardan and colleagues, 2019)."], "why_null": "On GaN, this method put the conduction edge about 3 eV too low for MgO, and 1.5 eV too high for an oxide of Al and Ti, so it gives no barrier for electrons for insulators like those.", "against_photoemission": "This very pair wasn't compared. In the check's SiO₂ on 4H-SiC, the insulator's conduction edge over the channel's valence edge is 0.13 eV above one group's measured value, and the barrier for holes is 0.88 eV above one group's measured value. Nitrogen moves the valence edge, and this design may miss by another amount.", "quench_ps": 13.8, "partly_crystallised": false, "strongest_bragg_peak_of_the_cations": 0.312, "barriers_ev": {"electrons": null, "holes": 1.218}, "r2scan_gap_at_one_k_point_ev": 1.532, "largest_force_left_ev_angstrom": 0.106, "structure_from_learned_potential": {"lattice_angstrom": [[9.228, 5.328, 0.0], [-9.228, 5.328, 0.0], [0.0, 0.0, 46.593]], "sites_fractional": [["Si", 0.997, 0.5065, 0.5901], ["Si", 0.1715, 0.8389, 0.5899], ["Si", 0.9939, 0.9987, 0.5889], ["Si", 0.1731, 0.3413, 0.5896], ["Si", 0.3256, 0.667, 0.588], ["Si", 0.3336, 0.1676, 0.581], ["Si", 0.5015, 0.5106, 0.5861], ["Si", 0.6646, 0.8389, 0.587], ["Si", 0.5023, 0.0013, 0.5889], ["Si", 0.6663, 0.3401, 0.5907], ["Si", 0.8344, 0.6767, 0.5901], ["Si", 0.8376, 0.1761, 0.5894], ["C", 0.1624, 0.6688, 0.5745], ["C", 0.3385, 0.0041, 0.574], ["C", 0.1646, 0.1683, 0.5768], ["C", 0.3321, 0.5032, 0.5739], ["C", 0.4957, 0.8342, 0.5744], ["C", 0.5002, 0.3379, 0.5754], ["C", 0.6688, 0.6727, 0.5739], ["C", 0.8343, 0.0072, 0.5745], ["C", 0.6674, 0.1726, 0.5763], ["C", 0.8301, 0.5048, 0.5763], ["C", 0.0023, 0.8385, 0.5751], ["C", 0.0056, 0.3407, 0.5762], ["Si", 0.1651, 0.6665, 0.5345], ["Si", 0.3342, 0.9997, 0.5334], ["Si", 0.1651, 0.1664, 0.5339], ["Si", 0.3324, 0.5009, 0.5338], ["Si", 0.4991, 0.8333, 0.5341], ["Si", 0.5013, 0.3343, 0.5336], ["Si", 0.6677, 0.6681, 0.5339], ["Si", 0.8335, 0.0011, 0.5342], ["Si", 0.6671, 0.1679, 0.5349], ["Si", 0.833, 0.5011, 0.5351], ["Si", 0.9998, 0.8334, 0.5347], ["Si", 0.0016, 0.3354, 0.5349], ["C", 0.1667, 0.5, 0.5207], ["C", 0.3333, 0.8333, 0.5207], ["C", 0.1667, 1.0, 0.5207], ["C", 0.3333, 0.3333, 0.5207], ["C", 0.5, 0.6667, 0.5207], ["C", 0.5, 0.1667, 0.5207], ["C", 0.6667, 0.5, 0.5207], ["C", 0.8333, 0.8333, 0.5207], ["C", 0.6667, 1.0, 0.5207], ["C", 0.8333, 0.3333, 0.5207], ["C", 0.0, 0.6667, 0.5207], ["C", 0.0, 0.1667, 0.5207], ["Si", 0.1667, 0.5, 0.4801], ["Si", 0.3333, 0.8333, 0.4801], ["Si", 0.1667, 1.0, 0.4801], ["Si", 0.3333, 0.3333, 0.4801], ["Si", 0.5, 0.6667, 0.4801], ["Si", 0.5, 0.1667, 0.4801], ["Si", 0.6667, 0.5, 0.4801], ["Si", 0.8333, 0.8333, 0.4801], ["Si", 0.6667, 1.0, 0.4801], ["Si", 0.8333, 0.3333, 0.4801], ["Si", 0.0, 0.6667, 0.4801], ["Si", 0.0, 0.1667, 0.4801], ["C", 0.1667, 0.6667, 0.4665], ["C", 0.3333, 0.0, 0.4665], ["C", 0.1667, 0.1667, 0.4665], ["C", 0.3333, 0.5, 0.4665], ["C", 0.5, 0.8333, 0.4665], ["C", 0.5, 0.3333, 0.4665], ["C", 0.6667, 0.6667, 0.4665], ["C", 0.8333, 0.0, 0.4665], ["C", 0.6667, 0.1667, 0.4665], ["C", 0.8333, 0.5, 0.4665], ["C", 0.0, 0.8333, 0.4665], ["C", 0.0, 0.3333, 0.4665], ["Si", 0.1667, 0.6667, 0.426], ["Si", 0.3333, 0.0, 0.426], ["Si", 0.1667, 0.1667, 0.426], ["Si", 0.3333, 0.5, 0.426], ["Si", 0.5, 0.8333, 0.426], ["Si", 0.5, 0.3333, 0.426], ["Si", 0.6667, 0.6667, 0.426], ["Si", 0.8333, 0.0, 0.426], ["Si", 0.6667, 0.1667, 0.426], ["Si", 0.8333, 0.5, 0.426], ["Si", 0.0, 0.8333, 0.426], ["Si", 0.0, 0.3333, 0.426], ["C", 1.0, 0.5, 0.4126], ["C", 0.1667, 0.8333, 0.4126], ["C", 0.0, 0.0, 0.4126], ["C", 0.1667, 0.3333, 0.4126], ["C", 0.3333, 0.6667, 0.4126], ["C", 0.3333, 0.1667, 0.4126], ["C", 0.5, 0.5, 0.4126], ["C", 0.6667, 0.8333, 0.4126], ["C", 0.5, 1.0, 0.4126], ["C", 0.6667, 0.3333, 0.4126], ["C", 0.8333, 0.6667, 0.4126], ["C", 0.8333, 0.1667, 0.4126], ["Si", 1.0, 0.5, 0.372], ["Si", 0.1667, 0.8333, 0.372], ["Si", 0.0, 0.0, 0.372], ["Si", 0.1667, 0.3333, 0.372], ["Si", 0.3333, 0.6667, 0.372], ["Si", 0.3333, 0.1667, 0.372], ["Si", 0.5, 0.5, 0.372], ["Si", 0.6667, 0.8333, 0.372], ["Si", 0.5, 1.0, 0.372], ["Si", 0.6667, 0.3333, 0.372], ["Si", 0.8333, 0.6667, 0.372], ["Si", 0.8333, 0.1667, 0.372], ["C", 0.1667, 0.6667, 0.3585], ["C", 0.3333, 0.0, 0.3585], ["C", 0.1667, 0.1667, 0.3585], ["C", 0.3333, 0.5, 0.3585], ["C", 0.5, 0.8333, 0.3585], ["C", 0.5, 0.3333, 0.3585], ["C", 0.6667, 0.6667, 0.3585], ["C", 0.8333, 0.0, 0.3585], ["C", 0.6667, 0.1667, 0.3585], ["C", 0.8333, 0.5, 0.3585], ["C", 0.0, 0.8333, 0.3585], ["C", 0.0, 0.3333, 0.3585], ["H", 0.1667, 0.6667, 0.3355], ["H", 0.3333, 0.0, 0.3355], ["H", 0.1667, 0.1667, 0.3355], ["H", 0.3333, 0.5, 0.3355], ["H", 0.5, 0.8333, 0.3355], ["H", 0.5, 0.3333, 0.3355], ["H", 0.6667, 0.6667, 0.3355], ["H", 0.8333, 0.0, 0.3355], ["H", 0.6667, 0.1667, 0.3355], ["H", 0.8333, 0.5, 0.3355], ["H", 0.0, 0.8333, 0.3355], ["H", 0.0, 0.3333, 0.3355], ["Si", 0.9969, 0.4916, 0.0006], ["Si", 0.1647, 0.8269, 0.0013], ["Si", 0.0049, 0.9983, 0.0005], ["Si", 0.1631, 0.3271, 0.9996], ["Si", 0.3356, 0.6646, 0.9939], ["Si", 0.3368, 0.1699, 0.0013], ["Si", 0.5053, 0.499, 0.0005], ["Si", 0.666, 0.8266, 0.9992], ["Si", 0.5011, 0.9967, 0.0007], ["Si", 0.6661, 0.3303, 0.0018], ["Si", 0.8373, 0.6681, 0.0008], ["Si", 0.829, 0.1639, 0.0005], ["C", 0.1687, 0.6618, 0.0124], ["C", 0.3329, 0.9978, 0.0125], ["C", 0.1675, 0.1653, 0.0142], ["C", 0.3331, 0.4973, 0.0107], ["C", 0.4995, 0.8284, 0.0119], ["C", 0.5017, 0.3329, 0.0151], ["C", 0.6688, 0.6654, 0.0144], ["C", 0.8338, 0.9973, 0.0116], ["C", 0.6662, 0.1639, 0.015], ["C", 0.8334, 0.4989, 0.0136], ["C", 0.002, 0.8324, 0.0147], ["C", 0.9983, 0.3265, 0.0138], ["Si", 0.1679, 0.6658, 0.0533], ["Si", 0.3332, 0.9996, 0.054], ["Si", 0.1667, 0.1667, 0.0544], ["Si", 0.333, 0.5002, 0.0528], ["Si", 0.4992, 0.8314, 0.0532], ["Si", 0.5003, 0.3336, 0.0548], ["Si", 0.6669, 0.6665, 0.0544], ["Si", 0.8332, 0.9995, 0.0535], ["Si", 0.6668, 0.1662, 0.0548], ["Si", 0.8333, 0.5002, 0.0541], ["Si", 0.0001, 0.8331, 0.0547], ["Si", 0.9998, 0.332, 0.0543], ["C", 0.1667, 0.5, 0.0674], ["C", 0.3333, 0.8333, 0.0674], ["C", 0.1667, 1.0, 0.0674], ["C", 0.3333, 0.3333, 0.0674], ["C", 0.5, 0.6667, 0.0674], ["C", 0.5, 0.1667, 0.0674], ["C", 0.6667, 0.5, 0.0674], ["C", 0.8333, 0.8333, 0.0674], ["C", 0.6667, 1.0, 0.0674], ["C", 0.8333, 0.3333, 0.0674], ["C", 0.0, 0.6667, 0.0674], ["C", 0.0, 0.1667, 0.0674], ["Si", 0.1667, 0.5, 0.1081], ["Si", 0.3333, 0.8333, 0.1081], ["Si", 0.1667, 1.0, 0.1081], ["Si", 0.3333, 0.3333, 0.1081], ["Si", 0.5, 0.6667, 0.1081], ["Si", 0.5, 0.1667, 0.1081], ["Si", 0.6667, 0.5, 0.1081], ["Si", 0.8333, 0.8333, 0.1081], ["Si", 0.6667, 1.0, 0.1081], ["Si", 0.8333, 0.3333, 0.1081], ["Si", 0.0, 0.6667, 0.1081], ["Si", 0.0, 0.1667, 0.1081], ["C", 0.1667, 0.6667, 0.1216], ["C", 0.3333, 0.0, 0.1216], ["C", 0.1667, 0.1667, 0.1216], ["C", 0.3333, 0.5, 0.1216], ["C", 0.5, 0.8333, 0.1216], ["C", 0.5, 0.3333, 0.1216], ["C", 0.6667, 0.6667, 0.1216], ["C", 0.8333, 0.0, 0.1216], ["C", 0.6667, 0.1667, 0.1216], ["C", 0.8333, 0.5, 0.1216], ["C", 0.0, 0.8333, 0.1216], ["C", 0.0, 0.3333, 0.1216], ["Si", 0.1667, 0.6667, 0.1621], ["Si", 0.3333, 0.0, 0.1621], ["Si", 0.1667, 0.1667, 0.1621], ["Si", 0.3333, 0.5, 0.1621], ["Si", 0.5, 0.8333, 0.1621], ["Si", 0.5, 0.3333, 0.1621], ["Si", 0.6667, 0.6667, 0.1621], ["Si", 0.8333, 0.0, 0.1621], ["Si", 0.6667, 0.1667, 0.1621], ["Si", 0.8333, 0.5, 0.1621], ["Si", 0.0, 0.8333, 0.1621], ["Si", 0.0, 0.3333, 0.1621], ["C", 1.0, 0.5, 0.1755], ["C", 0.1667, 0.8333, 0.1755], ["C", 0.0, 0.0, 0.1755], ["C", 0.1667, 0.3333, 0.1755], ["C", 0.3333, 0.6667, 0.1755], ["C", 0.3333, 0.1667, 0.1755], ["C", 0.5, 0.5, 0.1755], ["C", 0.6667, 0.8333, 0.1755], ["C", 0.5, 1.0, 0.1755], ["C", 0.6667, 0.3333, 0.1755], ["C", 0.8333, 0.6667, 0.1755], ["C", 0.8333, 0.1667, 0.1755], ["Si", 1.0, 0.5, 0.2162], ["Si", 0.1667, 0.8333, 0.2162], ["Si", 0.0, 0.0, 0.2162], ["Si", 0.1667, 0.3333, 0.2162], ["Si", 0.3333, 0.6667, 0.2162], ["Si", 0.3333, 0.1667, 0.2162], ["Si", 0.5, 0.5, 0.2162], ["Si", 0.6667, 0.8333, 0.2162], ["Si", 0.5, 1.0, 0.2162], ["Si", 0.6667, 0.3333, 0.2162], ["Si", 0.8333, 0.6667, 0.2162], ["Si", 0.8333, 0.1667, 0.2162], ["C", 0.1667, 0.6667, 0.2297], ["C", 0.3333, 0.0, 0.2297], ["C", 0.1667, 0.1667, 0.2297], ["C", 0.3333, 0.5, 0.2297], ["C", 0.5, 0.8333, 0.2297], ["C", 0.5, 0.3333, 0.2297], ["C", 0.6667, 0.6667, 0.2297], ["C", 0.8333, 0.0, 0.2297], ["C", 0.6667, 0.1667, 0.2297], ["C", 0.8333, 0.5, 0.2297], ["C", 0.0, 0.8333, 0.2297], ["C", 0.0, 0.3333, 0.2297], ["H", 0.1667, 0.6667, 0.2527], ["H", 0.3333, 0.0, 0.2527], ["H", 0.1667, 0.1667, 0.2527], ["H", 0.3333, 0.5, 0.2527], ["H", 0.5, 0.8333, 0.2527], ["H", 0.5, 0.3333, 0.2527], ["H", 0.6667, 0.6667, 0.2527], ["H", 0.8333, 0.0, 0.2527], ["H", 0.6667, 0.1667, 0.2527], ["H", 0.8333, 0.5, 0.2527], ["H", 0.0, 0.8333, 0.2527], ["H", 0.0, 0.3333, 0.2527], ["O", 0.8675, 0.2629, 0.7402], ["Si", 0.8044, 0.0924, 0.7514], ["Mg", 0.9753, 0.3012, 0.9365], ["Si", 0.1841, 0.8811, 0.8023], ["Si", 0.9579, 0.6657, 0.8427], ["O", 0.3872, 0.521, 0.6694], ["Mg", 0.0719, 0.3117, 0.7818], ["O", 0.3521, 0.919, 0.8015], ["N", 0.5674, 0.8497, 0.6827], ["O", 0.5187, 0.0109, 0.9657], ["O", 0.8038, 0.1681, 0.9644], ["N", 0.9969, 0.5516, 0.7477], ["Mg", 0.1239, 0.5153, 0.7189], ["Si", 0.361, 0.4173, 0.643], ["O", 0.0228, 0.7003, 0.6733], ["N", 0.9142, 0.1593, 0.9009], ["Si", 0.8493, 0.8984, 0.8487], ["N", 0.6431, 0.1564, 0.9156], ["Si", 0.4333, 0.6003, 0.749], ["N", 0.0341, 0.6558, 0.8748], ["Si", 0.162, 0.8156, 0.8935], ["O", 0.8217, 0.1123, 0.6757], ["O", 0.2546, 0.7619, 0.9132], ["O", 0.2708, 0.9612, 0.876], ["Si", 0.1798, 0.1656, 0.9505], ["O", 0.5353, 0.8295, 0.912], ["Mg", 0.486, 0.8002, 0.6411], ["O", 0.9703, 0.9853, 0.6251], ["O", 0.493, 0.5142, 0.6207], ["O", 0.0871, 0.8413, 0.774], ["Si", 0.7527, 0.9568, 0.6914], ["N", 0.6667, 0.4704, 0.6799], ["Mg", 0.6983, 0.0089, 0.9005], ["Si", 0.0125, 0.8382, 0.95], ["N", 0.3438, 0.2042, 0.9645], ["O", 0.1988, 0.3443, 0.626], ["O", 0.3563, 0.5749, 0.9004], ["O", 0.2988, 0.8002, 0.6819], ["Mg", 0.1511, 0.6265, 0.6499], ["O", 0.661, 0.3543, 0.6265], ["O", 0.9215, 0.1063, 0.776], ["Mg", 0.4223, 0.0752, 0.8354], ["O", 0.9138, 0.3573, 0.7919], ["N", 0.2929, 0.4352, 0.7598], ["O", 0.6865, 0.6518, 0.9161], ["N", 0.6689, 0.8479, 0.623], ["Mg", 0.8465, 0.5516, 0.6519], ["Si", 0.9231, 0.1976, 0.8655], ["O", 0.518, 0.325, 0.9163], ["N", 0.6973, 0.3812, 0.7602], ["O", 0.9871, 0.4666, 0.9668], ["O", 0.5817, 0.2497, 0.8136], ["O", 0.8092, 0.5184, 0.8353], ["O", 0.9841, 0.509, 0.625], ["N", 0.329, 0.6651, 0.9576], ["O", 0.8101, 0.8531, 0.6728], ["O", 0.5623, 0.5955, 0.7275], ["Mg", 0.7007, 0.5022, 0.7249], ["O", 0.5183, 0.444, 0.7986], ["N", 0.7786, 0.9657, 0.7268], ["N", 0.8491, 0.6978, 0.9634], ["O", 0.3975, 0.2851, 0.6499], ["Si", 0.5111, 0.3373, 0.9516], ["N", 0.5425, 0.5026, 0.9638], ["O", 0.0868, 0.4647, 0.6789], ["O", 0.0456, 0.4791, 0.9149], ["Si", 0.6494, 0.1582, 0.9512], ["Si", 0.1672, 0.1545, 0.833], ["Si", 0.3393, 0.3443, 0.7832], ["Si", 0.8053, 0.8393, 0.637], ["O", 0.7447, 0.8536, 0.8213], ["O", 0.2833, 0.2443, 0.8593], ["Mg", 0.9963, 0.0247, 0.8993], ["Si", 0.4161, 0.7783, 0.7009], ["Si", 0.5678, 0.325, 0.6592], ["O", 0.7729, 0.1313, 0.8446], ["N", 0.3511, 0.6844, 0.73], ["N", 0.2012, 0.8584, 0.6246], ["N", 0.0382, 0.0018, 0.9632], ["O", 0.089, 0.7331, 0.8206], ["N", 0.8372, 0.7042, 0.6268], ["N", 0.5381, 0.7186, 0.7751], ["O", 0.1367, 0.8086, 0.9656], ["O", 0.2027, 0.024, 0.8215], ["O", 0.795, 0.4377, 0.8932], ["Mg", 0.8158, 0.3328, 0.8278], ["O", 0.394, 0.231, 0.771], ["Mg", 0.5813, 0.413, 0.8406], ["Si", 0.5622, 0.3173, 0.7832], ["O", 0.1892, 0.1615, 0.9164], ["Mg", 0.3382, 0.1615, 0.8911], ["Mg", 0.4705, 0.8663, 0.774], ["O", 0.6646, 0.7988, 0.9641], ["Mg", 0.3564, 0.0199, 0.6493], ["N", 0.2062, 0.2793, 0.8079], ["Mg", 0.8515, 0.6617, 0.8967], ["Mg", 0.775, 0.0415, 0.8066], ["Mg", 0.1271, 0.6277, 0.9455], ["Mg", 0.6768, 0.1108, 0.6494], ["O", 0.5057, 0.9926, 0.6242], ["Si", 0.0115, 0.7174, 0.7478], ["N", 0.9938, 0.3788, 0.8583], ["N", 0.995, 0.0782, 0.8494], ["Si", 0.9785, 0.478, 0.8845], ["O", 0.3143, 0.6557, 0.6229], ["O", 0.1371, 0.2884, 0.9634], ["Si", 0.6816, 0.6646, 0.9503], ["N", 0.0348, 0.8393, 0.914], ["Si", 0.6356, 0.2878, 0.8981], ["Si", 0.8625, 0.3918, 0.7609], ["Si", 0.156, 0.8261, 0.6911], ["Mg", 0.0508, 0.8676, 0.6457], ["Mg", 0.9877, 0.2909, 0.6566], ["O", 0.5439, 0.1671, 0.6676], ["O", 0.5415, 0.241, 0.8683], ["Mg", 0.725, 0.7792, 0.7485], ["O", 0.6595, 0.0418, 0.7724], ["N", 0.6425, 0.3052, 0.965], ["Mg", 0.5807, 0.6076, 0.6848], ["O", 0.7662, 0.8774, 0.8789], ["O", 0.8551, 0.7018, 0.7408], ["O", 0.5239, 0.5619, 0.8527], ["O", 0.908, 0.7827, 0.8528], ["O", 0.143, 0.8129, 0.7248], ["Mg", 0.5763, 0.6552, 0.8124], ["Si", 0.3765, 0.7067, 0.9223], ["Mg", 0.5735, 0.6929, 0.8878], ["O", 0.8462, 0.1969, 0.6238], ["O", 0.1968, 0.978, 0.6772], ["Mg", 0.3173, 0.4461, 0.8674]]}, "structure_after_r2scan": {"lattice_angstrom": [[9.228, 5.328, 0.0], [-9.228, 5.328, 0.0], [0.0, 0.0, 46.593]], "sites_fractional": [["Si", 0.9966, 0.5066, 0.5898], ["Si", 0.172, 0.842, 0.5892], ["Si", 0.9924, 0.9975, 0.5885], ["Si", 0.1707, 0.3389, 0.589], ["Si", 0.3247, 0.6665, 0.5883], ["Si", 0.332, 0.1658, 0.5816], ["Si", 0.4994, 0.5087, 0.5865], ["Si", 0.6632, 0.8374, 0.5871], ["Si", 0.5018, 0.0019, 0.5885], ["Si", 0.6657, 0.3383, 0.5903], ["Si", 0.8336, 0.6755, 0.5898], ["Si", 0.8374, 0.1752, 0.589], ["C", 0.1625, 0.6696, 0.5746], ["C", 0.3388, 0.0047, 0.5733], ["C", 0.1633, 0.1669, 0.5763], ["C", 0.331, 0.5025, 0.5741], ["C", 0.4947, 0.8336, 0.5745], ["C", 0.499, 0.3369, 0.5755], ["C", 0.6668, 0.6707, 0.574], ["C", 0.833, 0.0061, 0.5743], ["C", 0.6676, 0.1722, 0.5759], ["C", 0.829, 0.5037, 0.576], ["C", 0.0008, 0.8375, 0.5746], ["C", 0.0047, 0.3404, 0.5759], ["Si", 0.1653, 0.6668, 0.5346], ["Si", 0.3346, 0.0002, 0.5332], ["Si", 0.165, 0.166, 0.5338], ["Si", 0.3322, 0.501, 0.534], ["Si", 0.4988, 0.8331, 0.5343], ["Si", 0.5009, 0.3339, 0.5337], ["Si", 0.6671, 0.6676, 0.5341], ["Si", 0.8332, 0.0008, 0.5343], ["Si", 0.6671, 0.1678, 0.5349], ["Si", 0.8328, 0.5009, 0.535], ["Si", 0.9995, 0.8332, 0.5346], ["Si", 0.0016, 0.3354, 0.5349], ["C", 0.1667, 0.5, 0.5207], ["C", 0.3333, 0.8333, 0.5207], ["C", 0.1667, 1.0, 0.5207], ["C", 0.3333, 0.3333, 0.5207], ["C", 0.5, 0.6667, 0.5207], ["C", 0.5, 0.1667, 0.5207], ["C", 0.6667, 0.5, 0.5207], ["C", 0.8333, 0.8333, 0.5207], ["C", 0.6667, 1.0, 0.5207], ["C", 0.8333, 0.3333, 0.5207], ["C", 0.0, 0.6667, 0.5207], ["C", 0.0, 0.1667, 0.5207], ["Si", 0.1667, 0.5, 0.4801], ["Si", 0.3333, 0.8333, 0.4801], ["Si", 0.1667, 1.0, 0.4801], ["Si", 0.3333, 0.3333, 0.4801], ["Si", 0.5, 0.6667, 0.4801], ["Si", 0.5, 0.1667, 0.4801], ["Si", 0.6667, 0.5, 0.4801], ["Si", 0.8333, 0.8333, 0.4801], ["Si", 0.6667, 1.0, 0.4801], ["Si", 0.8333, 0.3333, 0.4801], ["Si", 0.0, 0.6667, 0.4801], ["Si", 0.0, 0.1667, 0.4801], ["C", 0.1667, 0.6667, 0.4665], ["C", 0.3333, 0.0, 0.4665], ["C", 0.1667, 0.1667, 0.4665], ["C", 0.3333, 0.5, 0.4665], ["C", 0.5, 0.8333, 0.4665], ["C", 0.5, 0.3333, 0.4665], ["C", 0.6667, 0.6667, 0.4665], ["C", 0.8333, 0.0, 0.4665], ["C", 0.6667, 0.1667, 0.4665], ["C", 0.8333, 0.5, 0.4665], ["C", 0.0, 0.8333, 0.4665], ["C", 0.0, 0.3333, 0.4665], ["Si", 0.1667, 0.6667, 0.426], ["Si", 0.3333, 0.0, 0.426], ["Si", 0.1667, 0.1667, 0.426], ["Si", 0.3333, 0.5, 0.426], ["Si", 0.5, 0.8333, 0.426], ["Si", 0.5, 0.3333, 0.426], ["Si", 0.6667, 0.6667, 0.426], ["Si", 0.8333, 0.0, 0.426], ["Si", 0.6667, 0.1667, 0.426], ["Si", 0.8333, 0.5, 0.426], ["Si", 0.0, 0.8333, 0.426], ["Si", 0.0, 0.3333, 0.426], ["C", 1.0, 0.5, 0.4126], ["C", 0.1667, 0.8333, 0.4126], ["C", 0.0, 0.0, 0.4126], ["C", 0.1667, 0.3333, 0.4126], ["C", 0.3333, 0.6667, 0.4126], ["C", 0.3333, 0.1667, 0.4126], ["C", 0.5, 0.5, 0.4126], ["C", 0.6667, 0.8333, 0.4126], ["C", 0.5, 1.0, 0.4126], ["C", 0.6667, 0.3333, 0.4126], ["C", 0.8333, 0.6667, 0.4126], ["C", 0.8333, 0.1667, 0.4126], ["Si", 1.0, 0.5, 0.372], ["Si", 0.1667, 0.8333, 0.372], ["Si", 0.0, 0.0, 0.372], ["Si", 0.1667, 0.3333, 0.372], ["Si", 0.3333, 0.6667, 0.372], ["Si", 0.3333, 0.1667, 0.372], ["Si", 0.5, 0.5, 0.372], ["Si", 0.6667, 0.8333, 0.372], ["Si", 0.5, 1.0, 0.372], ["Si", 0.6667, 0.3333, 0.372], ["Si", 0.8333, 0.6667, 0.372], ["Si", 0.8333, 0.1667, 0.372], ["C", 0.1667, 0.6667, 0.3585], ["C", 0.3333, 0.0, 0.3585], ["C", 0.1667, 0.1667, 0.3585], ["C", 0.3333, 0.5, 0.3585], ["C", 0.5, 0.8333, 0.3585], ["C", 0.5, 0.3333, 0.3585], ["C", 0.6667, 0.6667, 0.3585], ["C", 0.8333, 0.0, 0.3585], ["C", 0.6667, 0.1667, 0.3585], ["C", 0.8333, 0.5, 0.3585], ["C", 0.0, 0.8333, 0.3585], ["C", 0.0, 0.3333, 0.3585], ["H", 0.1667, 0.6667, 0.3355], ["H", 0.3333, 0.0, 0.3355], ["H", 0.1667, 0.1667, 0.3355], ["H", 0.3333, 0.5, 0.3355], ["H", 0.5, 0.8333, 0.3355], ["H", 0.5, 0.3333, 0.3355], ["H", 0.6667, 0.6667, 0.3355], ["H", 0.8333, 0.0, 0.3355], ["H", 0.6667, 0.1667, 0.3355], ["H", 0.8333, 0.5, 0.3355], ["H", 0.0, 0.8333, 0.3355], ["H", 0.0, 0.3333, 0.3355], ["Si", 0.9962, 0.4903, 0.0005], ["Si", 0.1642, 0.8255, 0.0012], ["Si", 0.0048, 0.9972, 0.0003], ["Si", 0.1626, 0.3256, 0.9995], ["Si", 0.3344, 0.6625, 0.9939], ["Si", 0.3367, 0.1688, 0.0012], ["Si", 0.505, 0.4977, 0.0003], ["Si", 0.6655, 0.8254, 0.9991], ["Si", 0.5006, 0.995, 0.0006], ["Si", 0.6658, 0.3286, 0.0017], ["Si", 0.8371, 0.6669, 0.0007], ["Si", 0.8287, 0.1627, 0.0004], ["C", 0.168, 0.6607, 0.0124], ["C", 0.3326, 0.9965, 0.0124], ["C", 0.1674, 0.1644, 0.0142], ["C", 0.3327, 0.4957, 0.0106], ["C", 0.4992, 0.8272, 0.0118], ["C", 0.5017, 0.3319, 0.0151], ["C", 0.6685, 0.6644, 0.0143], ["C", 0.8335, 0.9961, 0.0115], ["C", 0.6657, 0.1624, 0.0149], ["C", 0.8329, 0.4977, 0.0135], ["C", 0.0018, 0.8314, 0.0147], ["C", 0.9982, 0.3255, 0.0138], ["Si", 0.1677, 0.6655, 0.0533], ["Si", 0.3331, 0.9993, 0.0538], ["Si", 0.1667, 0.1665, 0.0544], ["Si", 0.3329, 0.4996, 0.0528], ["Si", 0.4992, 0.8312, 0.0531], ["Si", 0.5003, 0.3335, 0.0547], ["Si", 0.6668, 0.6662, 0.0543], ["Si", 0.8331, 0.9992, 0.0534], ["Si", 0.6667, 0.166, 0.0547], ["Si", 0.833, 0.5, 0.0541], ["Si", 0.0001, 0.8329, 0.0546], ["Si", 0.9998, 0.3317, 0.0541], ["C", 0.1667, 0.5, 0.0674], ["C", 0.3333, 0.8333, 0.0674], ["C", 0.1667, 1.0, 0.0674], ["C", 0.3333, 0.3333, 0.0674], ["C", 0.5, 0.6667, 0.0674], ["C", 0.5, 0.1667, 0.0674], ["C", 0.6667, 0.5, 0.0674], ["C", 0.8333, 0.8333, 0.0674], ["C", 0.6667, 1.0, 0.0674], ["C", 0.8333, 0.3333, 0.0674], ["C", 0.0, 0.6667, 0.0674], ["C", 0.0, 0.1667, 0.0674], ["Si", 0.1667, 0.5, 0.1081], ["Si", 0.3333, 0.8333, 0.1081], ["Si", 0.1667, 1.0, 0.1081], ["Si", 0.3333, 0.3333, 0.1081], ["Si", 0.5, 0.6667, 0.1081], ["Si", 0.5, 0.1667, 0.1081], ["Si", 0.6667, 0.5, 0.1081], ["Si", 0.8333, 0.8333, 0.1081], ["Si", 0.6667, 1.0, 0.1081], ["Si", 0.8333, 0.3333, 0.1081], ["Si", 0.0, 0.6667, 0.1081], ["Si", 0.0, 0.1667, 0.1081], ["C", 0.1667, 0.6667, 0.1216], ["C", 0.3333, 0.0, 0.1216], ["C", 0.1667, 0.1667, 0.1216], ["C", 0.3333, 0.5, 0.1216], ["C", 0.5, 0.8333, 0.1216], ["C", 0.5, 0.3333, 0.1216], ["C", 0.6667, 0.6667, 0.1216], ["C", 0.8333, 0.0, 0.1216], ["C", 0.6667, 0.1667, 0.1216], ["C", 0.8333, 0.5, 0.1216], ["C", 0.0, 0.8333, 0.1216], ["C", 0.0, 0.3333, 0.1216], ["Si", 0.1667, 0.6667, 0.1621], ["Si", 0.3333, 0.0, 0.1621], ["Si", 0.1667, 0.1667, 0.1621], ["Si", 0.3333, 0.5, 0.1621], ["Si", 0.5, 0.8333, 0.1621], ["Si", 0.5, 0.3333, 0.1621], ["Si", 0.6667, 0.6667, 0.1621], ["Si", 0.8333, 0.0, 0.1621], ["Si", 0.6667, 0.1667, 0.1621], ["Si", 0.8333, 0.5, 0.1621], ["Si", 0.0, 0.8333, 0.1621], ["Si", 0.0, 0.3333, 0.1621], ["C", 1.0, 0.5, 0.1755], ["C", 0.1667, 0.8333, 0.1755], ["C", 0.0, 0.0, 0.1755], ["C", 0.1667, 0.3333, 0.1755], ["C", 0.3333, 0.6667, 0.1755], ["C", 0.3333, 0.1667, 0.1755], ["C", 0.5, 0.5, 0.1755], ["C", 0.6667, 0.8333, 0.1755], ["C", 0.5, 1.0, 0.1755], ["C", 0.6667, 0.3333, 0.1755], ["C", 0.8333, 0.6667, 0.1755], ["C", 0.8333, 0.1667, 0.1755], ["Si", 1.0, 0.5, 0.2162], ["Si", 0.1667, 0.8333, 0.2162], ["Si", 0.0, 0.0, 0.2162], ["Si", 0.1667, 0.3333, 0.2162], ["Si", 0.3333, 0.6667, 0.2162], ["Si", 0.3333, 0.1667, 0.2162], ["Si", 0.5, 0.5, 0.2162], ["Si", 0.6667, 0.8333, 0.2162], ["Si", 0.5, 1.0, 0.2162], ["Si", 0.6667, 0.3333, 0.2162], ["Si", 0.8333, 0.6667, 0.2162], ["Si", 0.8333, 0.1667, 0.2162], ["C", 0.1667, 0.6667, 0.2297], ["C", 0.3333, 0.0, 0.2297], ["C", 0.1667, 0.1667, 0.2297], ["C", 0.3333, 0.5, 0.2297], ["C", 0.5, 0.8333, 0.2297], ["C", 0.5, 0.3333, 0.2297], ["C", 0.6667, 0.6667, 0.2297], ["C", 0.8333, 0.0, 0.2297], ["C", 0.6667, 0.1667, 0.2297], ["C", 0.8333, 0.5, 0.2297], ["C", 0.0, 0.8333, 0.2297], ["C", 0.0, 0.3333, 0.2297], ["H", 0.1667, 0.6667, 0.2527], ["H", 0.3333, 0.0, 0.2527], ["H", 0.1667, 0.1667, 0.2527], ["H", 0.3333, 0.5, 0.2527], ["H", 0.5, 0.8333, 0.2527], ["H", 0.5, 0.3333, 0.2527], ["H", 0.6667, 0.6667, 0.2527], ["H", 0.8333, 0.0, 0.2527], ["H", 0.6667, 0.1667, 0.2527], ["H", 0.8333, 0.5, 0.2527], ["H", 0.0, 0.8333, 0.2527], ["H", 0.0, 0.3333, 0.2527], ["O", 0.864, 0.2572, 0.7393], ["Si", 0.8024, 0.087, 0.7505], ["Mg", 0.973, 0.2958, 0.9362], ["Si", 0.1826, 0.876, 0.8023], ["Si", 0.9557, 0.661, 0.8428], ["O", 0.3699, 0.4956, 0.6705], ["Mg", 0.0725, 0.3064, 0.7811], ["O", 0.3509, 0.9138, 0.8021], ["N", 0.5598, 0.8254, 0.6828], ["O", 0.5183, 0.0085, 0.9656], ["O", 0.8033, 0.1657, 0.9644], ["N", 0.9908, 0.544, 0.7469], ["Mg", 0.1112, 0.4997, 0.7182], ["Si", 0.3535, 0.4051, 0.6427], ["O", 0.0234, 0.6932, 0.6721], ["N", 0.9136, 0.1528, 0.9008], ["Si", 0.8456, 0.892, 0.8482], ["N", 0.6443, 0.1528, 0.9157], ["Si", 0.4247, 0.5882, 0.749], ["N", 0.033, 0.6511, 0.8748], ["Si", 0.1606, 0.8108, 0.8935], ["O", 0.8056, 0.1002, 0.6749], ["O", 0.2526, 0.7568, 0.9132], ["O", 0.2699, 0.9565, 0.8761], ["Si", 0.1799, 0.1636, 0.9504], ["O", 0.5328, 0.8244, 0.9121], ["Mg", 0.485, 0.8104, 0.6407], ["O", 0.9675, 0.983, 0.6247], ["O", 0.4868, 0.508, 0.6212], ["O", 0.0879, 0.8344, 0.7737], ["Si", 0.7439, 0.9458, 0.6909], ["N", 0.6605, 0.4689, 0.6791], ["Mg", 0.698, 0.0025, 0.9008], ["Si", 0.0124, 0.8363, 0.9499], ["N", 0.344, 0.2042, 0.9644], ["O", 0.1934, 0.3366, 0.6254], ["O", 0.3538, 0.5699, 0.9001], ["O", 0.2952, 0.7911, 0.6814], ["Mg", 0.1461, 0.6086, 0.6507], ["O", 0.6595, 0.3455, 0.6264], ["O", 0.9218, 0.1014, 0.7747], ["Mg", 0.4217, 0.0712, 0.835], ["O", 0.9108, 0.3496, 0.7913], ["N", 0.289, 0.4225, 0.7598], ["O", 0.6876, 0.6517, 0.916], ["N", 0.6654, 0.8435, 0.623], ["Mg", 0.8436, 0.5483, 0.6516], ["Si", 0.9216, 0.1916, 0.8654], ["O", 0.5191, 0.3219, 0.9162], ["N", 0.6924, 0.3722, 0.7596], ["O", 0.9849, 0.4649, 0.9667], ["O", 0.5817, 0.2452, 0.8137], ["O", 0.809, 0.5127, 0.8351], ["O", 0.9835, 0.5121, 0.6243], ["N", 0.3262, 0.6601, 0.9577], ["O", 0.8123, 0.8528, 0.6723], ["O", 0.5565, 0.586, 0.728], ["Mg", 0.6964, 0.498, 0.7249], ["O", 0.5169, 0.4377, 0.7983], ["N", 0.7717, 0.9583, 0.7261], ["N", 0.8491, 0.697, 0.9633], ["O", 0.3927, 0.2719, 0.6476], ["Si", 0.5113, 0.3354, 0.9515], ["N", 0.544, 0.501, 0.9636], ["O", 0.0731, 0.4467, 0.6784], ["O", 0.0432, 0.4744, 0.9149], ["Si", 0.6489, 0.1554, 0.9511], ["Si", 0.1651, 0.1478, 0.8334], ["Si", 0.3359, 0.3347, 0.7835], ["Si", 0.8028, 0.8367, 0.6369], ["O", 0.7471, 0.8488, 0.8199], ["O", 0.2815, 0.2378, 0.8595], ["Mg", 0.0021, 0.0243, 0.8983], ["Si", 0.4073, 0.7612, 0.7006], ["Si", 0.5643, 0.3219, 0.6591], ["O", 0.7736, 0.1264, 0.844], ["N", 0.3371, 0.6622, 0.7288], ["N", 0.2063, 0.8745, 0.6235], ["N", 0.0401, 0.0002, 0.9632], ["O", 0.0867, 0.7289, 0.8208], ["N", 0.8366, 0.7027, 0.6265], ["N", 0.5282, 0.7106, 0.7748], ["O", 0.1359, 0.8054, 0.9655], ["O", 0.2005, 0.0179, 0.8216], ["O", 0.7941, 0.4331, 0.8928], ["Mg", 0.8159, 0.3273, 0.8274], ["O", 0.3902, 0.2204, 0.7719], ["Mg", 0.5828, 0.4098, 0.8403], ["Si", 0.5599, 0.3103, 0.7831], ["O", 0.1913, 0.1599, 0.9163], ["Mg", 0.3398, 0.1579, 0.8911], ["Mg", 0.4705, 0.8642, 0.7749], ["O", 0.6638, 0.7964, 0.964], ["Mg", 0.3523, 0.0317, 0.6494], ["N", 0.2034, 0.2725, 0.8084], ["Mg", 0.8509, 0.656, 0.8968], ["Mg", 0.7782, 0.0386, 0.8058], ["Mg", 0.1249, 0.6236, 0.9453], ["Mg", 0.6782, 0.1262, 0.6482], ["O", 0.5069, 0.9988, 0.6239], ["Si", 0.0076, 0.7104, 0.7476], ["N", 0.9937, 0.3733, 0.8582], ["N", 0.9933, 0.0704, 0.8496], ["Si", 0.9783, 0.4727, 0.8843], ["O", 0.314, 0.6572, 0.6233], ["O", 0.1354, 0.285, 0.9633], ["Si", 0.682, 0.6631, 0.9502], ["N", 0.0345, 0.8361, 0.914], ["Si", 0.6359, 0.283, 0.898], ["Si", 0.8582, 0.3845, 0.7604], ["Si", 0.154, 0.8193, 0.6905], ["Mg", 0.0472, 0.8613, 0.6454], ["Mg", 0.9835, 0.2704, 0.657], ["O", 0.5407, 0.1661, 0.6687], ["O", 0.5408, 0.235, 0.8684], ["Mg", 0.7182, 0.7723, 0.7483], ["O", 0.6594, 0.0373, 0.7721], ["N", 0.6409, 0.3016, 0.9649], ["Mg", 0.5651, 0.5981, 0.6853], ["O", 0.7558, 0.8711, 0.8773], ["O", 0.8514, 0.697, 0.7412], ["O", 0.521, 0.5562, 0.8523], ["O", 0.903, 0.7753, 0.8533], ["O", 0.1367, 0.8043, 0.7241], ["Mg", 0.5727, 0.6503, 0.812], ["Si", 0.3744, 0.7012, 0.9224], ["Mg", 0.5703, 0.6875, 0.8875], ["O", 0.8478, 0.1964, 0.6234], ["O", 0.1914, 0.9715, 0.6773], ["Mg", 0.3145, 0.44, 0.8668]]}, "definitions": "The barrier for holes is the channel's valence edge less the insulator's, and that for electrons is the insulator's conduction edge less the channel's. By our own rule, the glass's valence edge passes over one filled level for every 20 anions, which in oxides usually puts it 0.2 to 0.7 eV under the highest, and with nitrogen can put it further. Its conduction edge passes over up to as many empty levels that are spread over fewer than ten atoms.", "run_times": ["r²SCAN and HSE06 on the channel's crystal (8 atoms): 8 s on 16 vCPUs (Intel Xeon).", "melt, quench and vibrations of the glass with PET-MAD, 6 runs (129 atoms): 1,989 to 4,084 s each on 4 vCPUs (AMD EPYC).", "r²SCAN relaxation of the glass in the DFT code, 6 runs (129 atoms): 101 to 520 s each on 16 vCPUs (AMD EPYC, Intel Xeon).", "levels of the glass in the DFT code, once with HSE06 and twice with dielectric-dependent PBE0, 6 runs (129 atoms): 189 to 385 s each on 16 vCPUs (AMD EPYC, Intel Xeon).", "melt and quench of the insulator on the channel with PET-MAD, 10 runs (298 atoms): 1,140 to 3,279 s each on 16 vCPUs (AMD EPYC).", "r²SCAN relaxation of the stack in the DFT code, 10 runs (394 atoms): 217 to 723 s each on 16 vCPUs (AMD EPYC)."]}